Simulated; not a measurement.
{"formula": "Pt5TlSi", "space_group": "P4/mmm", "property": "electric field gradients and quadrupole couplings", "method": {"name": "r²SCAN", "program": "dft", "known_error": "These runs use's own PAW data, which differ from the ground state's."}, "notes": ["The gradients are for atoms at rest. Vzz is the tensor's principal value of largest size. A site's number counts its element's sites in the structure's order.", "Spin–orbit coupling is left out, which can move the gradients at and beside Pt and Tl. In our tests it moved some heavy elements' by next to nothing, and Bi's in Bi₂Se₃ by over half."], "caution": "Some of these results are doubtful; see the notes after them.", "values": {"sites": {"Pt1": {"Vzz_1e21_V_per_m2": -10.7, "asymmetry": 0.0, "Vzz_axis": "along c"}, "Pt2": {"Vzz_1e21_V_per_m2": -6.7, "asymmetry": 0.03, "Vzz_axis": "at right angles to c"}, "Tl": {"Vzz_1e21_V_per_m2": 6.59, "asymmetry": 0.0}, "Si": {"Vzz_1e21_V_per_m2": 0.26, "asymmetry": 0.0}}}, "structure": {"cell": {"a": 3.969, "c": 7.221}, "sites": [["Pt", "1a", 0, 0, 0], ["Pt", "4i", 0, 0.5, 0.3019], ["Tl", "1c", 0.5, 0.5, 0], ["Si", "1b", 0, 0, 0.5]], "relaxed_in": "r²SCAN", "starting_structure": "a calculated one from the Materials Project"}, "ground_state": {"method": "r²SCAN", "program": "dft", "energy_above_hull_meV_per_atom": 20, "magnetic_order": "none"}, "notes_on_the_results": {"notes": ["By Löwdin's projections in the DFT code, Pt1's d orbitals hold 9.13 electrons, and dxy + dx²−y² − (dxz + dyz)/2 − dz² is 0.00, with z along the axis of Vzz; Pt2's d orbitals hold 9.04 electrons, and dxy + dx²−y² − (dxz + dyz)/2 − dz² is +0.13, with z along the axis of Vzz. These counts move charge from anions to cations, so they compare only between sites with like neighbours, and to about 0.03 electron. A positive imbalance makes Vzz more positive, but uneven p orbitals, which aren't counted, often outweigh it.", "The gradient at Pt1 and Pt2 is what is left of large parts that cancel.", "At Tl and Si, a coarser mesh of k-points may change the gradient by up to a quarter, or by 0.04 × 10²¹ V/m² where it is small.", "We haven't compared a gradient at Pt1, Pt2 and Tl with measurement, so the known error doesn't cover it."]}, "run_times": {"this_property": ["r²SCAN single point with electric field gradients (7 atoms, 3,468 k-points): 47 s on 4 vCPUs (Intel Xeon).", "r²SCAN single point with electric field gradients on a coarser k-mesh as a check (7 atoms, 1,536 k-points): 50 s on 4 vCPUs (Intel Xeon).", "r²SCAN single point (7 atoms, 810 k-points): 21 s on 4 vCPUs (AMD EPYC).", "Together these used 7.9 vCPU-minutes."]}}